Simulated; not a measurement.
{"formula": "La6NiRuIn2", "space_group": "R-3", "property": "electric field gradients and quadrupole couplings", "method": {"name": "r²SCAN", "program": "dft", "known_error": "In our tests on 74 crystals, 83 quadrupole couplings of various elements lay typically 10% from the measured ones, and within 25% four times in five, though small ones can be far off."}, "notes": ["The gradients are for atoms at rest. Vzz is the tensor's principal value of largest size. A coupling is the size of eQVzz/h, for the isotope's tabulated quadrupole moment Q (Stone, IAEA, INDC(NDS)-0833, 2021).", "Spin–orbit coupling is left out, which can move the gradients at and beside In. In our tests it moved some heavy elements' by next to nothing, and Bi's in Bi₂Se₃ by over half."], "caution": "Some of these results are doubtful; see the notes after them.", "structure": {"cell": {"a": 7.726, "c": 18.456}, "sites": [["La", "18f", 0.0008, 0.439, 0.2502], ["Ni", "3a", 0, 0, 0], ["Ru", "3b", 0, 0, 0.5], ["In", "6c", 0, 0, 0.2479]], "relaxed_in": "r²SCAN", "starting_structure": "a calculated one from the Alexandria database"}, "values": {"sites": {"La": {"Vzz_1e21_V_per_m2": 9.6, "asymmetry": 0.33, "isotope": "139La", "quadrupole_coupling_size_MHz": 47.8, "highest_NQR_line_MHz": 10.1}, "Ni": {"Vzz_1e21_V_per_m2": null}, "Ru": {"Vzz_1e21_V_per_m2": 0.8, "asymmetry": 0.02, "isotope": "101Ru", "quadrupole_coupling_size_MHz": 8.91, "highest_NQR_line_MHz": 2.67}, "In": {"Vzz_1e21_V_per_m2": -2.92, "asymmetry": 0.0, "Vzz_axis": "along c", "isotope": "115In", "quadrupole_coupling_size_MHz": 54.4, "highest_NQR_line_MHz": 9.07}}}, "ground_state": {"method": "r²SCAN", "program": "dft", "energy_above_hull_meV_per_atom": 66, "magnetic_order": "none"}, "notes_on_the_results": {"notes": ["In 10²¹ V/m², Vzz comes out as +0.09 (asymmetry 0.13) at Ni. That isn't given as a value, since it changes much with the k-points.", "By Löwdin's projections, In's p orbital along the axis of Vzz holds 0.90 electrons, and the two across it 0.83 each on average. These counts move charge from anions to cations, so they compare only between sites with like neighbours, and to about 0.03 electron. In our tests an imbalance of under 0.2 electron followed the gradient poorly.", "At La and Ru, a coarser mesh of k-points may change the gradient by up to a quarter, or by 0.04 × 10²¹ V/m² where it is small.", "The remaining notes are on the crystal's structure and ground state.", "The crystal's relaxation began in space group P-1 with 10 atoms in the primitive cell, and ended within 0.03 Å of the higher symmetry of space group R-3."]}, "run_times": {"this_property": ["r²SCAN single point with electric field gradients, 2 runs (10 atoms): 50 s (9×9×9 k-mesh) and 93 s (11×11×11 k-mesh) on 16 vCPUs (AMD EPYC).", "r²SCAN single point (10 atoms, 7×7×7 k-mesh): 54 s on 16 vCPUs (Intel Xeon).", "Together these used 53 vCPU-minutes."]}}